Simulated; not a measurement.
{"formula": "La2CoSn2", "space_group": "C2/m", "property": "altermagnetism and spin splitting", "method": {"name": "r²SCAN", "program": "dft", "known_error": "Its classing of a given order agreed with a second analysis for all 137 antiferromagnets in our tests, so it is as sure as the calculated order and structure."}, "notes": ["These values belong to the calculated collinear order, which may well not be the real one, and another order would have others.", "The values leave out spin–orbit coupling.", "The remaining notes are on the crystal's structure and ground state.", "r²SCAN puts the magnetic metals Cr, Fe and Co too low in energy beside many of their compounds, so one that has been made can seem unstable, most of all where that element is among its competing phases.", "r²SCAN can give a metal moments that are too large, or that the real one lacks, and can choose the wrong order."], "values": {"is_altermagnet": false, "largest_spin_moment_within_a_sphere_μB": 1.73}, "structure": {"cell": {"a": 11.621, "b": 4.671, "c": 11.555, "beta": 118.76}, "sites": [["La", "4i", -0.0226, 0, 0.158], ["La", "4i", 0.1946, 0, 0.6101], ["Co", "4i", 0.2626, 0, 0.1763], ["Sn", "4i", 0.349, 0, 0.9333], ["Sn", "4i", 0.4937, 0, 0.6239]], "relaxed_in": "r²SCAN", "starting_structure": "a calculated one from the Alexandria database"}, "ground_state": {"method": "r²SCAN", "program": "dft", "energy_above_hull_meV_per_atom": 123, "magnetic_order": "antiferromagnetic"}, "notes_on_the_results": {"notes": ["In the calculated order, spins are parallel out to 6.26 Å, and opposed in all of the Co–Co pairs at 6.83 Å and in none at 7.19 Å. The real crystal's pattern can be another.", "It isn't an altermagnet, since a translation takes one spin's atoms to the other's, which makes the two spins' bands the same at every k-point. None of the orders that were searched is one."]}}